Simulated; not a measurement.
{"formula": "Ca6PdAg", "space_group": "I4/mmm", "property": "relaxed structure and formation energy", "method": {"name": "r²SCAN", "program": "dft", "known_error": "On alloys and other crystals with few anions or none in our tests, it missed measured formation enthalpies by 0.05 eV per atom and volumes by 1.5% on average. Its competing phases and elements may have used any of our builds. Put on one zero, their energies agreed within 0.13 meV per atom in nine of ten, but about one magnetic run in fifty ended in another state."}, "notes": ["A learned potential took the relaxation's first steps, and DFT finished it. No distortion of lower symmetry was looked for, except any that an order of spins or orbitals brings, so the crystal may be unstable against one.", "In our tests the cohesive energies of 22 transition metals missed by 0.4 eV per atom on average, and a compound carries its elements' errors in proportion.", "The states at the Fermi level are averaged over about 0.1 eV.", "A label such as Ca1 counts that element's sites, in the structure's order.", "The formation energy is relative to fcc Ca, fcc Pd (ferromagnetic in r²SCAN, unlike the real metal; the moments lower that metal by about 10 meV per Pd atom) and fcc Ag."], "values": {"formation_energy_eV_per_atom": -0.237, "cohesive_energy_eV_per_atom": 2.67, "band_gap_eV": 0.0, "states_at_fermi_level_per_eV_per_atom": 0.73, "unenhanced_sommerfeld_coefficient_mJ_per_K2_per_mol_of_atoms": 1.72, "density_g_per_cm3": 2.91, "volume_Å3_per_atom": 32.49, "magnetic_order": "antiferromagnetic", "kind_of_order_is_decided_in_this_method": false, "net_moment_μB_per_formula_unit": 0.0, "dimensions_of_bonding": 3, "is_polar": false, "nearest_neighbours_Å": {"Ca–Ag": 3.13, "Ca–Pd": 3.13, "Ca–Ca": 3.49}, "neighbours": {"Ca1": "12 Ca (4 at 3.67 and 8 at 4.02 Å) [cuboctahedron]", "Ca2": "2 Pd at 3.13 Å, 2 Ag at 3.13 Å and 9 Ca (1 at 3.49, 4 at 3.67 and 4 at 4.02 Å)", "Pd": "8 Ca at 3.13 Å [cube]", "Ag": "8 Ca at 3.13 Å [cube]"}, "shortest_distances_of_other_pairs_Å": {"Pd–Ag": 3.67}, "energy_above_hull_meV_per_atom": null}, "structure": {"cell": {"a": 5.192, "c": 19.286}, "sites": [["Ca", "4e", 0, 0, 0.25], ["Ca", "8g", 0, 0.5, 0.0905], ["Pd", "2a", 0, 0, 0], ["Ag", "2b", 0, 0, 0.5]], "relaxed_in": "r²SCAN", "before_relaxation": {"source": "a calculated one from the Alexandria database", "space_group": "I4/mmm", "cell": {"a": 5.233, "c": 18.975}, "sites": [["Ca", "4e", 0, 0, 0.2496], ["Ca", "8g", 0, 0.5, 0.0923], ["Pd", "2a", 0, 0, 0], ["Ag", "2b", 0, 0, 0.5]]}}, "notes_on_the_results": {"notes": ["The energy above the hull has no value, since the competing phases weren't searched for spins that no one atom holds, which could lower them too. Nor were the elements, so the formation energy may be too low. The crystal's state without spin lies at least 65 meV per atom above the hull, by our list of measured and predicted phases in the same method, and perhaps much more.", "The magnetic order is undecided, since the lowest states are too close to rank with confidence. The spin density's absolute value adds up to 1.56 μB per formula unit, and the moments within atomic spheres, without their signs, to 0.04. Before it's relaxed, this state lies 2.0 meV per atom below the one without spin, and 1.2 on a finer k-mesh. Another pattern of the spins is too close in energy to rank, so the pattern is in doubt, and with it the bands near the Fermi level. DFT often gives a metal weak moments that the real one lacks, so this one's may not be real."]}, "run_times": {"relaxation_and_ground_state": ["The learned potential PET-MAD, first guess at the structure, which DFT may not use (8 atoms): 13 s on 4 vCPUs (Intel Xeon).", "r²SCAN single point, 7 runs: from 5 s (8 atoms, 147 k-points, light settings) to 31 s (8 atoms, 147 k-points, spin-polarised, light settings) on 4 vCPUs (AMD EPYC), summing to 94 s.", "r²SCAN single point (16 atoms, 64 k-points, spin-polarised, light settings): 17 s on 16 vCPUs (AMD EPYC).", "r²SCAN relaxation (8 atoms, 147 k-points, 6 steps): 12 s on 4 vCPUs (AMD EPYC).", "r²SCAN relaxation (8 atoms, 392 k-points, 5 steps): 14 s on 16 vCPUs (AMD EPYC).", "r²SCAN single point, 19 runs: from 8 s (8 atoms, 72 k-points, light settings) to 11 min (8 atoms, 972 k-points, spin-polarised) on 4 vCPUs (Intel Xeon), summing to 33 min.", "r²SCAN relaxation (8 atoms, 392 k-points, spin-polarised, 4 steps): 4.3 min on 4 vCPUs (Intel Xeon).", "r²SCAN single point with band energies (8 atoms, 392 k-points, bands at 87 k-points, spin-polarised): 3.9 min on 4 vCPUs (Intel Xeon).", "Together these used 3.0 vCPU-hours."]}}